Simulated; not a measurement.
{"formula": "Sr2Au4In3Sn", "space_group": "P-4m2", "property": "Mössbauer parameters", "of": {"nucleus": "197Au"}, "method": {"name": "r²SCAN", "program": "dft", "known_error": "Those of linear gold(I) were 11 to 38% too small, and those of square-planar gold(III) up to 1.9 mm/s off, most of all where the measured one is near zero."}, "notes": ["Spin–orbit coupling is left out, which can move the gradients at and beside Au, In and Sn. In our tests it moved some heavy elements' by next to nothing, and Bi's in Bi₂Se₃ by over half.", "The line was fitted to shifts from −1.47 to +2.45 mm/s, so one outside that range may be further off."], "caution": "Some of these results are doubtful; see the notes after them.", "values": {"sites": {"Au1": {"isomer_shift_mm_per_s": null, "quadrupole_splitting_mm_per_s": 0.31}, "Au2": {"isomer_shift_mm_per_s": null, "quadrupole_splitting_mm_per_s": 0.39, "Vzz_1e21_V_per_m2": 3.64, "asymmetry": 0, "Vzz_axis": "along c"}, "Au3": {"isomer_shift_mm_per_s": null, "quadrupole_splitting_mm_per_s": 0.43, "Vzz_1e21_V_per_m2": 4.02, "asymmetry": 0.34, "Vzz_axis": "at right angles to c"}}}, "structure": {"cell": {"a": 4.75, "c": 11.137}, "sites": [["Sr", "2g", 0, 0.5, 0.2429], ["Au", "1a", 0, 0, 0], ["Au", "1b", 0.5, 0.5, 0], ["Au", "2g", 0, 0.5, 0.6343], ["In", "1c", 0.5, 0.5, 0.5], ["In", "2g", 0, 0.5, 0.8766], ["Sn", "1d", 0, 0, 0.5]], "relaxed_in": "r²SCAN", "starting_structure": "a calculated one from the Alexandria database"}, "ground_state": {"method": "r²SCAN", "program": "dft", "energy_above_hull_meV_per_atom": 35, "magnetic_order": "none"}, "notes_on_the_results": {"notes": ["The parameters are for atoms at rest. Velocities are for the γ ray of 77.3 keV. The splitting has the sign of eQVzz, for the ground level's tabulated quadrupole moment Q of +547 mb (Stone, IAEA, INDC(NDS)-0833, 2021). A site's number counts its element's sites in the structure's order.", "At Au1 the isomer shift comes out as +3.69 mm/s.", "At Au1, a coarser mesh of k-points changes the quadrupole splitting by 0.08 mm/s.", "So its gradient, in 10²¹ V/m², isn't given as a value: Vzz = +2.90 along c and η = 0.", "At Au2 the isomer shift comes out as +3.71 mm/s.", "At Au3 the isomer shift comes out as +3.79 mm/s.", "At Au3, a coarser mesh of k-points changes the quadrupole splitting by 0.03 mm/s.", "By Löwdin's projections in the DFT code, Au1's d orbitals hold 9.67 electrons, and dxy + dx²−y² − (dxz + dyz)/2 − dz² is 0.00, with z along the axis of Vzz; Au2's d orbitals hold 9.67 electrons, and dxy + dx²−y² − (dxz + dyz)/2 − dz² is 0.00, with z along the axis of Vzz; Au3's d orbitals hold 9.63 electrons, and dxy + dx²−y² − (dxz + dyz)/2 − dz² is +0.01, with z along the axis of Vzz. These counts move charge from anions to cations, so they compare only between sites with like neighbours, and to about 0.03 electron. A positive imbalance makes Vzz more positive, but uneven p orbitals, which aren't counted, often outweigh it.", "The isomer shift is against a source in Pt, from the density at the nucleus by a straight line that is fitted to the measured shifts of 12 sites. It misses those by nearly a fifth of their range, so the shift isn't given as a value."]}, "run_times": {"this_property": ["r²SCAN single point with electric field gradients (10 atoms, 1,568 k-points): 3.1 min on 4 vCPUs (Intel Xeon).", "r²SCAN single point with electric field gradients on a coarser k-mesh as a check (10 atoms, 726 k-points): 64 s on 4 vCPUs (Intel Xeon).", "r²SCAN single point (10 atoms, 384 k-points): 50 s on 4 vCPUs (AMD EPYC).", "Together these used 20 vCPU-minutes."]}}